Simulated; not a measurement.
{"formula": "KZnB3O6", "space_group": "P-1", "property": "Seebeck coefficient against doping and temperature", "of": {"carriers": "electrons"}, "method": {"name": "Boltzmann equation at a constant relaxation time, on r²SCAN's bands with spin–orbit coupling", "program": "The DFT code and BoltzTraP2 26.3.1", "known_error": "In our only tests with gaps over 1 eV in r²SCAN, on three oxides and TiCoSb, whose gaps reach 2.2 eV, it fell short of all 14 measured coefficients, typically by a third."}, "notes": ["BoltzTraP2 interpolated the bands from 355 k-points that symmetry leaves distinct, and misses further points near the edges by about 1 meV.", "Each mass is that of one parabolic band with as many electrons and the same conductivity or Seebeck coefficient.", "The values without an axis are for grains of all orientations side by side. In so low a symmetry the axes are the conductivity's principal ones, which are found anew at each doping and temperature.", "While one sign of carrier conducts, the coefficient depends on how the relaxation time changes with energy, and not on its length. The second set of values has scattering in proportion to the density of states, which in doped crystals missed measurements by more, nearly always falling short, and sometimes had the wrong sign.", "The highest power factor is sought among the dopings of 10¹⁷ to 10²¹ per cm³ that give the coefficient the carriers' own sign, and leave the Fermi level within 0.5 eV of the gap.", "Doping only moves the Fermi level in the static crystal's bands, which is crude at 10²¹ per cm³. Phonon drag and polarons are left out, and whether the crystal can be so doped or so heated isn't calculated.", "The remaining notes are on the crystal's structure and ground state.", "The gap in r²SCAN is typically 20 to 30% too narrow, by our tests."], "caution": "Some of these results are doubtful; see the notes after them.", "structure": {"cell": {"a": 6.737, "b": 6.927, "c": 7.058, "alpha": 63.16, "beta": 72.05, "gamma": 68.97}, "sites": [["K", "2i", 0.2413, 0.2049, 0.4212], ["Zn", "2i", 0.1733, 0.8522, 0.1284], ["B", "2i", 0.2033, 0.3165, 0.8331], ["B", "2i", 0.2555, 0.6805, 0.5662], ["B", "2i", 0.4039, 0.5055, 0.9057], ["O", "2i", 0.1292, 0.1389, 0.8815], ["O", "2i", 0.1761, 0.4931, 0.6342], ["O", "2i", 0.2198, 0.8513, 0.3798], ["O", "2i", 0.3032, 0.3276, 0.9675], ["O", "2i", 0.3585, 0.5832, 0.0841], ["O", "2i", 0.3617, 0.6862, 0.7013]], "relaxed_in": "r²SCAN", "starting_structure": "a measured one from the Crystallography Open Database"}, "values": {"net_doping_per_cm3": [1e+18, 1e+19, 1e+20, 1e+21], "seebeck_coefficient_microvolt_per_K": {"300 K": [-426, -233, -80, null], "600 K": [-516, -320, -141, null], "900 K": [-570, -372, -185, null]}, "seebeck_coefficient_with_scattering_by_density_of_states_microvolt_per_K": {"300 K": [-376, -189, -53, null], "600 K": [-467, -273, -102, null], "900 K": [-519, -323, -141, null]}, "seebeck_coefficient_by_axis_microvolt_per_K": {"best conducting": {"300 K": [-426, -234, -81, null], "600 K": [-517, -321, -142, null], "900 K": [-571, -374, -187, null]}, "second": {"300 K": [-425, -233, -79, null], "600 K": [-515, -319, -140, null], "900 K": [-568, -371, -184, null]}, "third": {"300 K": [-425, -233, -80, null], "600 K": [-515, -319, -140, null], "900 K": [-569, -372, -184, null]}}, "conductivity_over_relaxation_time_1e18_per_ohm_m_s": {"300 K": [0.047, 0.47, 4.6, null], "600 K": [0.046, 0.46, 4.5, null], "900 K": [0.045, 0.45, 4.4, null]}, "conductivity_over_relaxation_time_by_axis_1e18_per_ohm_m_s": {"best conducting": {"300 K": [0.057, 0.57, 5.6, null], "600 K": [0.056, 0.56, 5.5, null], "900 K": [0.055, 0.55, 5.4, null]}, "second": {"300 K": [0.044, 0.43, 4.2, null], "600 K": [0.042, 0.42, 4.1, null], "900 K": [0.041, 0.41, 4.0, null]}, "third": {"300 K": [0.041, 0.41, 4.0, null], "600 K": [0.04, 0.4, 3.9, null], "900 K": [0.039, 0.39, 3.8, null]}}, "fermi_level_above_the_conduction_band_bottom_eV": {"300 K": [-0.06, 0.0, 0.13, null], "600 K": [-0.18, -0.06, 0.11, null], "900 K": [-0.32, -0.14, 0.08, null]}, "conductivity_mass_in_electron_masses": {"300 K": [0.59, 0.6, 0.61, null], "600 K": [0.61, 0.61, 0.63, null], "900 K": [0.63, 0.63, 0.64, null]}, "seebeck_mass_in_electron_masses": {"300 K": [0.59, 0.59, 0.6, null], "600 K": [0.6, 0.6, 0.6, null], "900 K": [0.6, 0.6, 0.61, null]}, "highest_power_factor_over_relaxation_time_1e10_W_per_m_K2_s": {"300 K": 3.2, "600 K": 9.0, "900 K": 16}, "doping_at_that_power_factor_per_cm3": {"300 K": 4e+19, "600 K": 1e+20, "900 K": 2e+20}, "seebeck_coefficient_at_that_power_factor_microvolt_per_K": {"300 K": -129, "600 K": -131, "900 K": -134}, "gap_of_these_bands_eV": 5.13}, "ground_state": {"method": "r²SCAN", "program": "dft", "energy_above_hull_meV_per_atom": 6, "magnetic_order": "none"}, "notes_on_the_results": {"notes": ["The bands have a gap of 5.13 eV, against a gap of 5.13 eV without spin–orbit coupling.", "Within 0.3 eV of their bottom, the conduction bands have minima at Γ (one valley).", "A null Seebeck coefficient at one doping is where the Fermi level would lie over 0.5 eV beyond the gap, which wasn't calculated."]}, "run_times": {"this_property": ["r²SCAN+SOC single point with band energies, 3 runs (22 atoms, 48 k-points): from 32 s (bands at 62 k-points) to 75 s (bands at 257 k-points) on 16 vCPUs (AMD EPYC), summing to 2.4 min.", "BoltzTraP2, band interpolation and Boltzmann transport (22 atoms, 11 bands, 355 irreducible k-points): 7 s on 4 vCPUs (Intel Xeon).", "BoltzTraP2, band interpolation and search for valleys (22 atoms, 11 bands, 355 irreducible k-points): 3 s on 4 vCPUs (Intel Xeon).", "Together these used 39 vCPU-minutes."]}}